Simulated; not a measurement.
{"formula": "In2GaSnSe6", "space_group": "C2/c", "property": "plasma frequency and Fermi velocity", "method": {"name": "r²SCAN+rVV10", "program": "The DFT code and BoltzTraP2 26.3.1", "known_error": "In our tests on 28 metals, its plasma frequencies missed the measured ones by 13% in the median and were mostly too high, most of all in the magnets Fe and FeSn, at 1.7 and 2.6 times the measured."}, "notes": ["BoltzTraP2 interpolated the bands from 831 irreducible k-points. The sums over the Fermi surface are at 300 K, without spin–orbit coupling. The plasma frequency is Drude's, unscreened. All electrons are taken to have one mean free path λ, which isn't calculated. Correlations that make electrons heavier are left out."], "caution": "Some of these results are doubtful; see the notes after them.", "values": {"plasma_frequency_eV": 1.05, "rms_fermi_velocity_1e5_m_per_s": 2.76, "resistivity_times_mean_free_path_1e-16_ohm_m2": 128, "lowest_plasma_frequency_eV": 0.67, "highest_plasma_frequency_eV": 1.3, "resistivity_times_mean_free_path_along_best_axis_1e-16_ohm_m2": 83.3, "resistivity_times_mean_free_path_along_worst_axis_1e-16_ohm_m2": 295}, "structure": {"cell": {"a": 12.41, "b": 13.229, "c": 7.11, "beta": 111}, "sites": [["In", "8f", 0.1202, 0.0868, 0.1553], ["Ga", "4e", 0, 0.6697, 0.25], ["Sn", "4e", 0, 0.3974, 0.25], ["Se", "8f", 0.1192, 0.0968, 0.5249], ["Se", "8f", 0.1306, 0.4413, 0.6599], ["Se", "8f", 0.1389, 0.2763, 0.0716]], "relaxed_in": "r²SCAN+rVV10", "starting_structure": "a calculated one from the Alexandria database"}, "ground_state": {"method": "r²SCAN+rVV10", "program": "dft", "energy_above_hull_meV_per_atom": 102, "magnetic_order": "none"}, "notes_on_the_results": {"notes": ["The plasma frequency is 1.30 eV at 18° from a, 1.09 along b and 0.67 at 18° from the normal to the ab plane, with a root mean square of 1.05. On their own k-mesh, these sums have 0.15 states per eV and atom at the Fermi level.", "The resistivity times λ is 83.3 × 10⁻¹⁶ Ω m² at 16° from a, 123 along b and 295 at 16° from the normal to the ab plane, with a harmonic mean of 128.", "In this method it has few carriers, whose number rests on a slight overlap of the bands, so these figures are only rough."]}, "run_times": {"this_property": ["r²SCAN+rVV10 single point with band energies, 7 runs (20 atoms, 90 k-points): from 20 s (bands at 46 k-points) to 3.6 min (bands at 831 k-points) on 16 vCPUs, summing to 11 min.", "BoltzTraP2, band interpolation and Boltzmann transport, 4 runs (20 atoms, 2 bands): from 2 s (46 irreducible k-points) to 3 s (831 irreducible k-points) on 4 vCPUs (Intel Xeon), summing to 9 s.", "Together these used 3.0 vCPU-hours."]}}